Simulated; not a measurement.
{"formula": "AgInTiS3", "space_group": "Cmcm", "property": "electric field gradients and quadrupole couplings", "method": {"name": "r²SCAN", "program": "dft", "known_error": "In our tests on 74 crystals, 83 quadrupole couplings of various elements lay typically 10% from the measured ones, and within 25% four times in five, though small ones can be far off."}, "notes": ["The gradients are for atoms at rest. Vzz is the tensor's principal value of largest size. A coupling is the size of eQVzz/h, for the isotope's tabulated quadrupole moment Q (Stone, IAEA, INDC(NDS)-0833, 2021). A site's number counts its element's sites in the structure's order.", "Spin–orbit coupling is left out, which can move the gradients at and beside In. In our tests it moved some heavy elements' by next to nothing, and Bi's in Bi₂Se₃ by over half.", "The remaining notes are on the crystal's structure and ground state.", "r²SCAN puts Cu's and Ag's filled d levels too high, so such a compound's gap is typically 0.6 to 1.1 eV too narrow, and can close."], "caution": "Some of these results are doubtful; see the notes after them.", "structure": {"cell": {"a": 3.495, "b": 15.284, "c": 9.709}, "sites": [["Ag", "4c", 0, 0.3066, 0.25], ["In", "4c", 0, 0.6625, 0.25], ["Ti", "4a", 0, 0, 0], ["S", "4c", 0, 0.0356, 0.25], ["S", "8f", 0, 0.3915, 0.0318]], "relaxed_in": "r²SCAN", "starting_structure": "a calculated one from the Open Quantum Materials Database"}, "values": {"sites": {"Ag": {"Vzz_1e21_V_per_m2": -7.95, "asymmetry": 0.89}, "In": {"Vzz_1e21_V_per_m2": -14.3, "asymmetry": 0.64, "Vzz_axis": "along b", "isotope": "115In", "quadrupole_coupling_size_MHz": 266, "highest_NQR_line_MHz": 42.9}, "Ti": {"Vzz_1e21_V_per_m2": 3.24, "asymmetry": 0.35, "isotope": "49Ti", "quadrupole_coupling_size_MHz": 19.4, "highest_NQR_line_MHz": 4.1}, "S1": {"Vzz_1e21_V_per_m2": -2.33, "asymmetry": 0.94, "isotope": "33S", "quadrupole_coupling_size_MHz": 3.91, "highest_NQR_line_MHz": 2.22}, "S2": {"Vzz_1e21_V_per_m2": 2.48, "asymmetry": 0.47, "isotope": "33S", "quadrupole_coupling_size_MHz": 4.17, "highest_NQR_line_MHz": 2.16}}}, "ground_state": {"method": "r²SCAN", "program": "dft", "energy_above_hull_meV_per_atom": 97, "magnetic_order": "none"}, "notes_on_the_results": {"notes": ["By Löwdin's projections, In's p orbital along the axis of Vzz holds 0.68 electrons, and the two across it 0.46 each on average. These counts move charge from anions to cations, so they compare only between sites with like neighbours, and to about 0.03 electron. In our tests such counts followed large changes of a gradient, but not always those of about 10%.", "Where the asymmetry is near 1, Vzz's sign and axis say little."]}, "run_times": {"this_property": ["r²SCAN single point with electric field gradients (12 atoms, 432 k-points): 11 s on 16 vCPUs (AMD EPYC).", "r²SCAN single point (12 atoms, 432 k-points): 15 s on 16 vCPUs (AMD EPYC).", "Together these used 6.9 vCPU-minutes."]}}